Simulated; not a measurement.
{"formula": "NaTiF4", "space_group": "Pbcn", "property": "refractive index and optical absorption", "method": {"name": "r²SCAN+U by independent particles, moved to HSE06's gap, without excitons, local fields, phonons or spin–orbit coupling", "program": "dft", "known_error": "We have no test on magnets, and in our tests on 54 other crystals with direct gaps over 1.2 eV, it missed the refractive index measured below the gap by 3% on average."}, "notes": ["In a magnet one shift for all transitions is crude, and those within an ion's own shell, which colour many such crystals, are missing.", "The onsets share the error of HSE06's gap. In our tests on 44 magnetic insulators of 3d metals, HSE06 missed the measured gap, mostly an edge of absorption, by 0.7 eV on average, and was usually too wide.", "Coordinates of k are in the reciprocal axes of the conventional cell.", "The remaining notes are on the crystal's structure and ground state.", "In our tests on five chlorides and bromides, the gap in r²SCAN with a U was up to 1.5 eV too narrow. We have tested no fluoride, whose gap may be several eV too narrow.", "r²SCAN+U can choose the wrong magnetic order, or give one to a crystal that really has none.", "A U can give moments to a compound with one d electron that really has none, as it does the metal SrVO₃, and VO₂, whose ions really pair."], "caution": "Some of these results are doubtful; see the notes after them.", "values": {"refractive_index_at_long_wavelengths": 1.46, "electronic_permittivity": 2.14, "refractive_index_at_589_nm": 1.47, "refractive_index_at_589_nm_by_polarisation": {"along a": 1.46, "along b": 1.45, "along c": 1.5}, "birefringence_at_long_wavelengths": 0.047, "birefringence_at_589_nm": 0.047, "abbe_number": 55, "onset_of_direct_absorption_at_1_per_μm_eV": 4.28, "onset_above_band_gap_eV": 0.7, "onset_of_direct_absorption_at_10_per_μm_eV": 4.35, "direct_absorption_at_589_nm_per_μm": 0, "efficiency_of_an_ideal_solar_cell_0.5_μm_thick_by_direct_absorption_percent": 0.1}, "structure": {"cell": {"a": 4.961, "b": 5.801, "c": 11.009}, "sites": [["Na", "4a", 0, 0, 0], ["Ti", "4c", 0, 0.3334, 0.25], ["F", "8d", 0.1794, 0.3097, 0.0991], ["F", "8d", 0.2447, 0.0757, 0.3159]], "relaxed_in": "r²SCAN+U (U = 1.4 eV on Ti)", "starting_structure": "a measured one from the Crystallography Open Database"}, "ground_state": {"method": "r²SCAN+U", "program": "dft", "energy_above_hull_meV_per_atom": 0, "magnetic_order": "antiferromagnetic"}, "notes_on_the_results": {"notes": ["Every transition is moved up by 1.29 eV, which makes the least direct gap 3.64 eV, as in HSE06. The band gap in HSE06 is 3.57 eV, and without phonons nothing is absorbed between the two.", "The transition across r²SCAN+U's least direct gap, at a point near k = (0.19, 0.5, 0), is forbidden or nearly so: its Kane energy 2|p|²/m is under 0.01 eV. No transition at that point up to 3.0 eV higher has a mean Kane energy of 1 eV.", "Direct absorption that is under 1 per μm, but can still matter in a thick piece, begins at the least direct gap of 3.64 eV.", "Some polarisation reaches 1 per μm at 3.64 eV, but from 6.44 to 8.03 eV none does, and only at 8.06 eV do they all. By axis, it is first reached at 3.64 eV along a, 4.26 eV along b and 8.04 eV along c. In between, the strongest absorption falls back to 0.00 per μm, at 3.92 eV.", "Up to 11 eV, the mean ε₂, smoothed, has 5 peaks, of which the lowest in energy and the most prominent are 0.30 at 4.4 eV, 0.32 at 5.5 eV, 1.6 at 8.5 eV and 1.7 at 9.2 eV.", "A weaker band lies below the main absorption, and the onset at 1 per μm may be either's."]}, "run_times": {"this_property": ["HSE06 single point with band energies (24 atoms, 30 k-points, bands at 8 k-points, spin-polarised): 3.9 min on 16 vCPUs (AMD EPYC).", "r²SCAN+U single point with independent-particle optics, 2 runs (24 atoms, 120 k-points, spin-polarised): 84 s (1 k-point for the optics, 54 empty bands) and 12 min (90 empty bands) on 16 vCPUs (AMD EPYC).", "Together these used 4.5 vCPU-hours."]}}